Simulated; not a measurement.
{"formula": "Zr2FeCo", "space_group": "P4/mmm", "property": "electric field gradients and quadrupole couplings", "method": {"name": "r²SCAN", "program": "dft", "known_error": "In our tests on 74 crystals, none a known magnet or with a U, 83 quadrupole couplings lay typically 10% from the measured ones, but small ones can be far off, and in four salts with nearly degenerate d orbitals Fe's Mössbauer splittings were mostly 1.6 to 3 times too large."}, "notes": ["The gradients are for atoms at rest. Vzz is the tensor's principal value of largest size. A coupling is the size of eQVzz/h, for the isotope's tabulated quadrupole moment Q (Stone, IAEA, INDC(NDS)-0833, 2021).", "The gradients are those of the magnetic state, whose order, uneven filling of the orbitals or slight distortion can give a site a gradient or an asymmetry that the structure's symmetry forbids. Where it makes a site's atoms differ, the largest is given. An NQR line leaves out the hyperfine field of that order, which would split it.", "The remaining notes are on the crystal's structure and ground state.", "r²SCAN puts the magnetic metals Cr, Fe and Co too low in energy beside many of their compounds, so one that has been made can seem unstable, most of all where that element is among its competing phases.", "r²SCAN can give a metal moments that are too large, or that the real one lacks, and can choose the wrong order."], "caution": "Some of these results are doubtful; see the notes after them.", "structure": {"cell": {"a": 3.201, "c": 6.404}, "sites": [["Zr", "2g", 0, 0, 0.2469], ["Fe", "1c", 0.5, 0.5, 0], ["Co", "1d", 0.5, 0.5, 0.5]], "relaxed_in": "r²SCAN", "starting_structure": "a guess, made by putting other elements into a known structure and scaling its cell"}, "values": {"sites": {"Zr": {"Vzz_1e21_V_per_m2": 0.03}, "Fe": {"Vzz_1e21_V_per_m2": 0.53, "asymmetry": 0.0}, "Co": {"Vzz_1e21_V_per_m2": -0.55, "asymmetry": 0.0, "Vzz_axis": "along c", "isotope": "59Co", "quadrupole_coupling_size_MHz": 5.59, "highest_NQR_line_MHz": 1.2}}}, "ground_state": {"method": "r²SCAN", "program": "dft", "energy_above_hull_meV_per_atom": 53, "magnetic_order": "ferromagnetic"}, "notes_on_the_results": {"notes": ["By Löwdin's projections, Co's d orbitals hold 7.79 electrons, and dxy + dx²−y² − (dxz + dyz)/2 − dz² is −0.01, with z along the axis of Vzz. These counts move charge from anions to cations, so they compare only between sites with like neighbours, and to about 0.03 electron. A positive imbalance makes Vzz more positive, but uneven p orbitals, which aren't counted, often outweigh it.", "At Zr and Fe, a coarser mesh of k-points may change the gradient by up to a quarter, or by 0.04 × 10²¹ V/m² where it is small.", "At Zr the asymmetry comes out as 0.00, and 91Zr's coupling and highest NQR line as 0.133 and 0.04 MHz. Only Vzz is given as a value, and it shows only that the gradient is near zero, since in a metal so small a one may be mostly the k-mesh's noise."]}, "run_times": {"this_property": ["r²SCAN single point with electric field gradients, 2 runs (4 atoms, spin-polarised): 26 s (5,832 k-points) and 51 s (15,000 k-points) on 16 vCPUs (AMD EPYC).", "r²SCAN single point (4 atoms, 3,456 k-points, spin-polarised): 93 s on 4 vCPUs (Intel Xeon).", "Together these used 27 vCPU-minutes."]}}